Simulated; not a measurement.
{"formula": "PdPt6Cu", "space_group": "P4/mmm", "property": "relaxed structure and formation energy", "method": {"name": "r²SCAN", "program": "dft", "known_error": "On alloys and other crystals with few anions or none in our tests, it missed measured formation enthalpies by 0.05 eV per atom and volumes by 1.5% on average. Its competing phases and elements may have used any of our builds. Put on one zero, their energies agreed within 0.13 meV per atom in nine of ten, but about one magnetic run in fifty ended in another state."}, "notes": ["A learned potential took the relaxation's first steps, and DFT finished it. No distortion of lower symmetry was looked for, except any that an order of spins or orbitals brings, so the crystal may be unstable against one.", "The values with spin–orbit coupling rest on a further run, with no atom moved. All the others leave it out.", "The hull is built from a list of measured and predicted phases of these elements, in the same method. Most of those were relaxed by a learned potential and then loosely by DFT, which in a few left the potential's cell as it was.", "In our tests the cohesive energies of 22 transition metals missed by 0.4 eV per atom on average, and a compound carries its elements' errors in proportion.", "The states at the Fermi level are averaged over about 0.1 eV.", "A label such as Pt1 counts that element's sites, in the structure's order.", "The formation energy is relative to fcc Pd (ferromagnetic in r²SCAN, unlike the real metal; the moments lower that metal by about 10 meV per Pd atom), fcc Pt and fcc Cu."], "values": {"formation_energy_eV_per_atom": -0.09, "energy_above_hull_meV_per_atom": 0, "cohesive_energy_eV_per_atom": 5.35, "band_gap_eV": 0.0, "states_at_fermi_level_per_eV_per_atom": 1.02, "unenhanced_sommerfeld_coefficient_mJ_per_K2_per_mol_of_atoms": 2.39, "density_g_per_cm3": 18.82, "volume_Å3_per_atom": 14.79, "magnetic_order": "none", "formation_energy_with_spin_orbit_eV_per_atom": -0.083, "band_gap_with_spin_orbit_eV": 0.0, "states_at_fermi_level_with_spin_orbit_per_eV_per_atom": 1.04, "dimensions_of_bonding": 3, "is_polar": false, "nearest_neighbours_Å": {"Pt–Cu": 2.72, "Pt–Pt": 2.72, "Pd–Pt": 2.75}, "neighbours": {"Pd": "12 Pt (4 at 2.75 and 8 at 2.80 Å) [cuboctahedron]", "Pt1": "4 Pd at 2.75 Å and 8 Pt at 2.80 Å [cuboctahedron]", "Pt2": "8 Pt at 2.72 Å and 4 Cu at 2.75 Å [cuboctahedron]", "Pt3": "8 Pt (2 at 2.72, 4 at 2.75 and 2 at 2.80 Å), 2 Cu at 2.72 Å and 2 Pd at 2.80 Å [cuboctahedron]", "Cu": "12 Pt (8 at 2.72 and 4 at 2.75 Å) [cuboctahedron]"}, "shortest_distances_of_other_pairs_Å": {"Pd–Pd": 3.89, "Cu–Cu": 3.89, "Pd–Cu": 3.9}, "lowest_mixture_of_other_formulas": [{"formula": "Pt7Cu", "space_group": "Fm-3m", "share_of_atoms": 0.5, "formation_energy_eV_per_atom": -0.082, "structure_is_from": "the Materials Project"}, {"formula": "Pd2Pt5Cu", "space_group": "I4/mmm", "share_of_atoms": 0.5, "formation_energy_eV_per_atom": -0.095, "structure_is_from": "Alexandria"}], "energy_above_that_mixture_meV_per_atom": -1}, "structure": {"cell": {"a": 3.893, "c": 7.804}, "sites": [["Pd", "1a", 0, 0, 0], ["Pt", "1c", 0.5, 0.5, 0], ["Pt", "1d", 0.5, 0.5, 0.5], ["Pt", "4i", 0, 0.5, 0.2573], ["Cu", "1b", 0, 0, 0.5]], "relaxed_in": "r²SCAN", "before_relaxation": {"source": "a calculated one from the Alexandria database", "space_group": "P4/mmm", "cell": {"a": 3.928, "c": 7.898}, "sites": [["Pd", "1a", 0, 0, 0], ["Pt", "1c", 0.5, 0.5, 0], ["Pt", "1d", 0.5, 0.5, 0.5], ["Pt", "4i", 0, 0.5, 0.2569], ["Cu", "1b", 0, 0, 0.5]]}}, "notes_on_the_results": {"notes": ["Another structure of this formula, one from OQMD in space group Fm-3m, lies 4 meV per atom above the crystal, which counts as a tie, and has nearly the same volume.", "No lower state came from starting with parallel or opposed spins."]}, "run_times": {"relaxation_and_ground_state": ["The learned potential PET-MAD, first guess at the structure, which DFT may not use (8 atoms): 12 s on 4 vCPUs (AMD EPYC).", "r²SCAN single point, 17 runs (8 atoms): from 7 s (294 k-points, light settings) to 18 s (294 k-points, spin-polarised, light settings) on 4 vCPUs (AMD EPYC), summing to 3.4 min.", "r²SCAN relaxation (8 atoms, 300 k-points, 5 steps): 13 s on 4 vCPUs (AMD EPYC).", "r²SCAN relaxation (8 atoms, 810 k-points, 4 steps): 10 s on 16 vCPUs (AMD EPYC).", "r²SCAN single point with band energies (8 atoms, 384 k-points, bands at 175 k-points): 19 s on 4 vCPUs (AMD EPYC).", "r²SCAN single point with density of states (8 atoms, 144 k-points, 1,152-point k-mesh for the density of states): 13 s on 4 vCPUs (AMD EPYC).", "r²SCAN+SOC single point with density of states (8 atoms, 144 k-points, 1,152-point k-mesh for the density of states): 14 s on 16 vCPUs (AMD EPYC).", "Together these used 24 vCPU-minutes."]}}